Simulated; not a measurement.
{"material": "P-6m2 LiPd(0001) on R-3c GaF₃(0001)", "family": "metals on semiconductors and insulators", "design": {"substrate": "GaF3", "film": "LiPd", "fit": 1}, "method": "One abrupt interface between two stoichiometric slabs in vacuum, at 0 K, with the film strained to the substrate. Indices are on the axes of each space group's standard setting. Each crystal was relaxed beforehand in r²SCAN+rVV10 in VASP. The learned potential PET-MAD ranked its faces and endings, and with D3 chose the arrangement, and but for magnetic metals and some other magnets set the film's thinning and inner displacements and each slab's far face, which DFT holds as they are. r²SCAN+rVV10 in our DFT code (PAW, 480 eV, dipole correction) relaxed up to 6 Å on each side of the interface, and the same atoms of each slab alone, for up to three pairs of endings. The values are those of the pair with the highest work of separation less the cost of its two cuts, which is the potential's less what the bare slabs gain in DFT. That pair's bare substrate is then looked up in a table, made once beforehand, of the slabs that this library's calculations relaxed for the same cut of that face. The lowest in the same cell and on the same k-mesh is taken, unless one on another mesh, or in a smaller cell that tiles this one, is clearly lower. Any with more paired anions is passed over. The table's slab is run as it stands, in this cell and on this k-mesh, and here it's 0.20 J/m² lower than the search's own. So the work of separation, the substrate's bare levels and the dipole are that slab's. The bare film is the search's own, and may not be its lowest. The field that carries the joined cell's band edges to the interface is still fitted with the search's own slab. Band edges are those of the unstrained bulk crystals in HSE06, plus any spin–orbit shift, lined up by the atoms' potentials in each slab's middle, and followed to the interface along any field there. The spin–orbit shifts of GaF₃ are from r²SCAN in VASP.", "check_against_measurements": {"summary": "The barriers were compared with published measurements on 249 pairs, whatever face was measured and with a pair's two barriers related by its measured gap, and were 0.45 eV off for electrons and 0.53 for holes (root mean square), with the largest misses on wide gaps. Their differences between two substrates under one metal beat predicting none, though for electrons only narrowly without the gaps of over 5 eV, but those between two metals on one substrate didn't: they were 0.44 eV off against 0.38, though 70% of those measured at 0.2 eV or more had the right sign. The works were compared with those of 62 pairs, mostly from liquid drops on ceramics or glass and then raised by 28% (the median by which the solid metals' calculated surface energies exceed their liquids' measured surface tensions), and were 0.76 J/m² too high on average, most of all on nitrides, SiC and diamond, and their differences were worse than predicting none (1.04 against 0.54 J/m²). The dipole is unchecked. Where two metals' barriers were calculated to differ by 0.65 eV or more, the measured difference was typically a third of that, so a ranking of metals is the calculation's, and may not hold in real contacts. The 25 electron barriers that were calculated at 0.6 eV or less, with 1.5 eV or more for holes, were 0.5 eV too low on average. About a fifth of the library was added after this comparison: most of its magnets, ordered alloys and semimetals, every crystal of over 24 atoms, and those with Pr, Nd or a noble gas. Eleven electron barriers with those metals, seven of them Cr's, were then 0.77 eV off, or 0.43 without Cr on BN, which was 2.2 eV too low. Three more were stopped unfinished.", "properties": {"electron barrier": {"bar": "missed, with an error in a change of substrate of 0.63 eV, against a bar of 0.40 and 1.31 for predicting no change", "least_change_taken_as_resolved": "0.65 eV"}, "hole barrier": {"bar": "missed, with an error in a change of substrate of 0.80 eV, against a bar of 0.40 and 1.71 for predicting no change", "least_change_taken_as_resolved": "0.8 eV"}}, "failed": {"a barrier's change between two metals on one substrate": "an error of 0.44 eV, against a bar of 0.40 and 0.38 for predicting no change", "work of separation": "an error in a change of 1.04 J/m², against a bar of 0.45 and 0.54 for predicting no change"}}, "known_limit": "Against measurements of liquid metals on crystals with a gap, this method's works of separation did worse than predicting no change. They are those of ideal, clean faces, and can be many times the measured ones, above all on diamond, SiC and nitrides. Our DFT code often warns that a k-mesh, which is shifted off Γ, lacks the crystal's symmetry. For 107 bulk crystals with that warning, the HSE06 gaps were within 0.1 eV of VASP's. Its effect on the slabs is untested.", "warnings": ["Nothing tests how far the two crystals would react in time, or whether this interface could be grown. Other faces, endings or oxygen contents can give very different values."], "caution": "Some of these results are doubtful; see the notes after them.", "substrate": {"formula": "GaF3", "space_group": "R-3c", "lattice_lengths_A": [4.829, 4.829, 13.186], "face": "(0001)", "cells_in_the_ending": 2, "outer_planes_before_relaxing": "F₃, Ga₂ at 1.1 Å, F₆ at 2.2 Å", "on_the_relaxed_bare_face": "each element's outermost atom lies at a depth of 0.0 Å for F and 1.5 Å for Ga", "hse06_gap_eV": 7.76, "r2scan_rvv10_gap_without_spin_orbit_coupling_eV": 6.19, "spin_orbit_coupling_included": true, "bare_ionisation_energy_eV": 13.51, "bare_electron_affinity_eV": 5.75}, "film": {"formula": "LiPd", "space_group": "P-6m2", "lattice_lengths_A": [2.76, 2.76, 4.127], "face": "(0001)", "cells_in_the_ending": 1, "outer_planes_before_relaxing": "Li, Pd at 2.1 Å", "on_the_relaxed_bare_face": "each element's outermost atom lies at a depth of 0.0 Å for Li and 1.9 Å for Pd", "note": "The lattice lengths are the unstrained crystal's, and the bare levels the strained film's.", "bare_work_function_eV": 3.7}, "fit": "6 cells of LiPd(0001) on 2 of GaF₃(0001), with [10-10] along [11-20], in 40.4 Å² and 108 atoms; the film is strained by +1.0% and +1.0% in the plane and −0.4% along its normal", "values": {"electron_barrier_eV": 0.2, "hole_barrier_eV": 7.56, "work_of_separation_J_per_m2": 2.73, "shortest_distance_across_A": 1.88, "interface_dipole_eV": -2.25}, "standard_errors": {"electron_barrier_eV": 0.2, "hole_barrier_eV": 0.2, "interface_dipole_eV": 0.2}, "definitions": {"electron_barrier_eV": "The substrate's conduction edge less the Fermi level.", "hole_barrier_eV": "The Fermi level less the substrate's valence edge.", "work_of_separation_J_per_m2": "The energy to part the interface into two relaxed slabs, with the film still strained.", "shortest_distance_across_A": "The shortest distance between an atom of the substrate and one of the film.", "interface_dipole_eV": "How far joining raises the film's levels against the substrate's, from where a common vacuum level puts them.", "standard_errors": "Rough allowances for tied endings, a field in a slab, charge in r²SCAN's bands or a semimetal's gap on the k-mesh. They aren't statistical, and leave out the method's own error."}, "search": ["the learned potential PET-MAD, with D3's dispersion, relaxed 64 placings of 4 pairs of endings, and has a work of separation of 3.52 J/m² for this one, against its own bare slabs", "GaF₃(0001) is made neutral by a partly filled outer plane, and ends, before relaxing and in 2 cells of its face, in F₃, Ga₂ at 1.1 Å, F₆ at 2.2 Å", "LiPd ends, before relaxing and in one cell of its face, in Li, Pd at 2.1 Å"], "other_endings": [], "bonding": "shortest distance across 1.88 Å (Li–F, the film's atom first); contacts within 1.17 times their covalent radii and 0.7 Å of both atoms' shortest: Li–F 22.3 per nm² at 1.88–1.98 Å, Li–Ga 2.5 per nm² at 2.73 Å", "structure": {"cell_A": [[-2.415, 4.182, 0.0], [-7.244, -4.182, 0.0], [0.0, 0.0, 44.8]], "symbols": "F F F Ga Ga F F F F F F Ga Ga F F F F F F Ga Ga F F F F F F Ga Ga F F F F F F Ga Ga F F F F F F Ga Ga F F F F F F Ga Ga F F F F F F Ga Ga F F F F F F Ga Ga F F F Pd Li Pd Li Pd Li Pd Li Pd Li Pd Li Pd Li Pd Li Pd Li Pd Li Pd Li Pd Li Pd Li Pd Li Pd Li Pd Li Pd Li Pd Li", "substrate_atoms": 72, "positions_from_the_learned_potential_A": [[-6.23, 1.09, 6.82], [-2.35, 1.77, 6.61], [-6.63, -2.89, 7.2], [-5.06, -2.87, 8.0], [-2.31, 1.43, 8.27], [-3.34, 2.67, 9.17], [-3.04, -0.05, 9.05], [-5.81, 1.54, 9.27], [-5.66, -1.54, 9.25], [-7.89, -0.14, 9.16], [-0.86, 1.46, 9.35], [-4.89, 2.73, 10.3], [-7.17, -1.38, 10.35], [-3.96, -1.24, 11.43], [-4.16, 1.38, 11.4], [-1.54, -0.18, 11.38], [-8.75, -1.25, 11.41], [-6.57, -2.79, 11.44], [-6.36, -0.1, 11.44], [-4.82, 0.01, 12.53], [-2.42, 4.17, 12.51], [-0.88, 1.27, 13.61], [-3.07, 2.79, 13.61], [-3.29, 0.13, 13.61], [-5.71, 1.27, 13.61], [-5.49, -1.39, 13.61], [-8.12, 0.13, 13.61], [-2.41, 1.39, 14.71], [-4.83, -2.79, 14.71], [-3.95, 1.52, 15.81], [-1.76, 0.0, 15.81], [-8.78, -1.52, 15.81], [-6.37, -2.66, 15.81], [-6.59, 0.0, 15.81], [-3.95, -1.52, 15.81], [-2.41, -1.39, 16.91], [-7.24, -1.39, 16.91], [-8.12, -0.13, 18.01], [-7.9, -2.79, 18.01], [-3.29, 2.92, 18.01], [-3.29, -0.13, 18.01], [-5.49, 1.39, 18.01], [-5.71, -1.27, 18.01], [-9.66, -0.0, 19.11], [-4.83, 0.0, 19.11], [-1.54, 0.13, 20.21], [-1.76, 2.79, 20.21], [-6.37, -2.92, 20.21], [-6.37, 0.13, 20.21], [-4.17, -1.39, 20.21], [-3.95, 1.27, 20.21], [-2.42, 1.39, 21.26], [-4.83, -2.78, 21.25], [-5.67, -1.51, 22.42], [-7.91, 0.03, 22.41], [-0.89, 1.52, 22.4], [-3.28, 2.64, 22.42], [-3.07, 0.02, 22.43], [-5.73, 1.49, 22.44], [-7.23, -1.38, 23.41], [-4.84, 2.78, 23.44], [-8.77, -1.28, 24.57], [-6.61, -2.79, 24.57], [-6.43, -0.18, 24.67], [-3.9, -1.27, 24.67], [-4.16, 1.46, 24.67], [-1.51, -0.13, 24.58], [-9.64, -0.02, 25.61], [-4.84, 0.02, 25.73], [-6.44, -2.97, 27.01], [-1.69, 2.9, 27.02], [-1.42, -0.01, 27.02], [-3.97, 1.34, 38.19], [-3.16, -0.06, 36.22], [-3.96, 1.34, 34.15], [-3.17, -0.05, 32.12], [-3.94, 1.34, 30.05], [-3.04, -0.07, 27.98], [-6.38, -0.06, 38.19], [-5.58, -1.45, 36.22], [-6.38, -0.05, 34.15], [-5.57, -1.44, 32.12], [-6.38, -0.08, 30.04], [-5.6, -1.58, 27.98], [-3.97, -1.45, 38.19], [-5.58, 1.34, 36.22], [-3.96, -1.45, 34.15], [-5.59, 1.37, 32.09], [-3.96, -1.45, 29.97], [-5.48, 1.17, 28.15], [-8.79, -1.45, 38.19], [-7.99, -2.85, 36.22], [-8.79, -1.45, 34.15], [-7.97, -2.86, 32.16], [-8.78, -1.46, 30.19], [-8.06, -2.71, 28.03], [-6.38, -2.84, 38.19], [-7.99, -0.06, 36.22], [-6.38, -2.84, 34.15], [-7.98, -0.06, 32.14], [-6.38, -2.84, 30.15], [-8.11, -0.04, 28.14], [-1.55, -0.06, 38.19], [-3.16, 2.73, 36.22], [-1.55, -0.05, 34.15], [-3.16, 2.73, 32.15], [-1.55, -0.05, 30.17], [-3.14, 2.87, 28.16]], "relaxed_positions_A": [[-6.23, 1.09, 6.82], [-2.35, 1.77, 6.61], [-6.63, -2.89, 7.2], [-5.06, -2.87, 8.0], [-2.31, 1.43, 8.27], [-3.34, 2.67, 9.17], [-3.04, -0.05, 9.05], [-5.81, 1.54, 9.27], [-5.66, -1.54, 9.25], [-7.89, -0.14, 9.16], [-0.86, 1.46, 9.35], [-4.89, 2.73, 10.3], [-7.17, -1.38, 10.35], [-3.96, -1.24, 11.43], [-4.16, 1.38, 11.4], [-1.54, -0.18, 11.38], [-8.75, -1.25, 11.41], [-6.57, -2.79, 11.44], [-6.36, -0.1, 11.44], [-4.82, 0.01, 12.53], [-2.42, 4.17, 12.51], [-0.88, 1.27, 13.61], [-3.07, 2.79, 13.61], [-3.29, 0.13, 13.61], [-5.71, 1.27, 13.61], [-5.49, -1.39, 13.61], [-8.12, 0.13, 13.61], [-2.41, 1.39, 14.71], [-4.83, -2.79, 14.71], [-3.95, 1.52, 15.81], [-1.76, 0.0, 15.81], [-8.78, -1.52, 15.81], [-6.37, -2.66, 15.81], [-6.59, 0.0, 15.81], [-3.95, -1.52, 15.81], [-2.41, -1.39, 16.91], [-7.24, -1.39, 16.91], [-8.12, -0.13, 18.01], [-7.9, -2.79, 18.01], [-3.29, 2.92, 18.01], [-3.29, -0.13, 18.01], [-5.49, 1.39, 18.01], [-5.71, -1.27, 18.01], [-9.66, 0.0, 19.11], [-4.83, 0.0, 19.11], [-1.54, 0.13, 20.21], [-1.76, 2.79, 20.21], [-6.37, -2.92, 20.21], [-6.37, 0.13, 20.21], [-4.17, -1.39, 20.21], [-3.95, 1.27, 20.21], [-2.42, 1.39, 21.29], [-4.83, -2.78, 21.29], [-5.7, -1.52, 22.4], [-7.9, 0.01, 22.39], [-0.88, 1.54, 22.39], [-3.3, 2.65, 22.38], [-3.06, 0.0, 22.4], [-5.72, 1.52, 22.4], [-7.24, -1.38, 23.47], [-4.83, 2.78, 23.49], [-8.79, -1.25, 24.57], [-6.63, -2.8, 24.57], [-6.41, -0.16, 24.63], [-3.9, -1.26, 24.63], [-4.13, 1.44, 24.61], [-1.5, -0.12, 24.57], [-9.65, -0.01, 25.69], [-4.83, 0.03, 25.78], [-6.46, -2.96, 27.03], [-1.7, 2.9, 27.05], [-1.43, 0.01, 27.04], [-3.96, 1.32, 38.31], [-3.16, -0.08, 36.34], [-3.96, 1.32, 34.27], [-3.17, -0.05, 32.23], [-3.93, 1.3, 30.12], [-3.04, -0.1, 28.09], [-6.38, -0.07, 38.31], [-5.57, -1.47, 36.34], [-6.37, -0.07, 34.27], [-5.58, -1.44, 32.23], [-6.37, -0.11, 30.11], [-5.58, -1.61, 28.08], [-3.96, -1.47, 38.31], [-5.57, 1.32, 36.34], [-3.96, -1.47, 34.27], [-5.59, 1.36, 32.2], [-3.94, -1.5, 30.04], [-5.46, 1.12, 28.2], [-8.79, -1.47, 38.31], [-7.99, -2.87, 36.34], [-8.79, -1.47, 34.27], [-7.99, -2.85, 32.28], [-8.78, -1.49, 30.28], [-8.07, -2.7, 28.11], [-6.38, -2.86, 38.31], [-7.99, -0.08, 36.34], [-6.37, -2.86, 34.27], [-8.0, -0.05, 32.26], [-6.37, -2.88, 30.25], [-8.14, -0.03, 28.24], [-1.55, -0.07, 38.31], [-3.16, 2.71, 36.34], [-1.54, -0.07, 34.27], [-3.16, 2.74, 32.27], [-1.54, -0.08, 30.26], [-3.15, 2.87, 28.25]], "largest_force_eV_per_A": 0.038}, "notes_on_the_results": {"warnings": ["GaF₃'s bare levels, and so the dipole, are those of its partly filled plane, and may be far from a real surface's. So may the line-up, where the crystals hardly bond.", "The Fermi level has reached r²SCAN's own conduction band, whose carriers hold it back, so the barriers are less sure. The edges are read just behind the relaxed atoms.", "The joined cell has rearranged, moving an atom of F in GaF₃ by 1.9 Å, and another search could end elsewhere.", "Alone, the slab of GaF₃ has rearranged, moving an atom of F by 2.3 Å. Its bare levels are that slab's, and the work is measured against it.", "The calculated cell of GaF₃ differs in shape from its measured one by over 5%, so the fit and the strains may not be the real crystal's.", "The method joins the film to the table's slab again only where under 0.5 J/m² of work is left, so this joined cell is the search's own, and may not be the lowest. A lower one would have a higher work, and could have another line-up and dipole.", "The comparison with measurements had each search's own bare slabs and joined cell, so it doesn't test a work that is found this way."]}, "run_times": ["structure search with the learned potential PET-MAD and D3 (108 atoms): 455 s on 16 vCPUs (AMD EPYC).", "r²SCAN+rVV10 potentials and edges of a bulk crystal in our DFT code (8 atoms): 7 s on 16 vCPUs (AMD EPYC).", "HSE06 band edges of a bulk crystal in our DFT code (8 atoms): 15 s on 16 vCPUs (Intel Xeon).", "r²SCAN+rVV10 relaxation of a slab in our DFT code, 3 runs (36 to 108 atoms): 42 to 201 s each on 16 vCPUs (AMD EPYC, Intel Xeon).", "r²SCAN+rVV10 single point of a slab in our DFT code, 3 runs (36 to 108 atoms): 26 to 225 s each on 16 vCPUs (AMD EPYC, Intel Xeon).", "r²SCAN+rVV10 single point of the table's slab in our DFT code (72 atoms): 74 s on 16 vCPUs (AMD EPYC).", "HSE06 band edges of GaF₃, at listed points and over the zone, in our DFT code (8 atoms): 14 s on 16 vCPUs (AMD EPYC)."]}